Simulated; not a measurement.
{"formula": "Ti4Mo2Al3", "space_group": "C2/m", "property": "Bader charges", "method": {"name": "r²SCAN, with Bader's analysis of the density", "program": "our DFT code", "known_error": "In our tests on over 100 crystals, our DFT code's and VASP's mean charges of an element differed by 0.01 e in the median, and by about 0.3 e at most, in perchlorates, where our DFT code's match a calculation with all the electrons."}, "notes": ["Sites are numbered by element in the order of the structure's list, and are given only where an element's atoms differ by 0.05 e or more.", "A Bader charge is not an oxidation state: in a salt it's usually smaller, and in an alloy it also counts how the atoms share the space.", "Our own script averages the atoms' charges, and gives any maximum of the density on a bond between two like atoms of a non-metal or metalloid to those atoms.", "Electrons between the atoms, as in an electride, count as an atom's unless the density has a maximum there."], "values": {"mean_charges_e": {"Ti": 0.89, "Mo": -1.58, "Al": -0.13}, "charges_of_unlike_sites_e": {"Al1": -0.17, "Al2": -0.11}, "mean_basin_volumes_Å3": {"Ti": 12.2, "Mo": 23.4, "Al": 16.0}}, "structure": {"cell": {"a": 9.738, "b": 3.35, "c": 9.139, "beta": 105.4}, "sites": [["Ti", "4i", 0.018, 0, 0.3274], ["Ti", "4i", 0.321, 0, 0.1224], ["Mo", "4i", 0.3292, 0, 0.7716], ["Al", "2a", 0, 0, 0], ["Al", "4i", 0.3337, 0, 0.4404]], "relaxed_in": "r²SCAN", "starting_structure": "a calculated one from the Alexandria database"}, "ground_state": {"method": "r²SCAN", "program": "our DFT code", "energy_above_hull_meV_per_atom": 117, "magnetic_order": "none"}, "run_times": {"this_property": ["Our DFT code, r²SCAN single point with Bader charges (9 atoms, 675 k-points): 19 s on 16 vCPUs (Intel Xeon)."]}}